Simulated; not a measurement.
{"formula": "LaY3Se6", "space_group": "P2_1/m", "property": "surface energy and band edges", "of": {"face": "(1 0 0)", "terminations": ["Se, with Y at 0.59 Å beneath it as cut", "Se, with Y at 0.41 Å, Se at 0.85 Å and Se at 1.25 Å beneath it as cut"]}, "method": {"name": "r²SCAN+rVV10 on a slab, with HSE06 for the band edges that are marked so", "program": "dft", "known_error": "In our tests on ten faces, ionisation energies were on average 0.4 eV off in HSE06 and 0.8 in r²SCAN, and up to 1.1 and 1.7 too low (MgO), and seven faces' affinities 0.3 and 0.4 eV off on average, and up to 0.9 and 1.2; the surface energy is untested."}, "notes": ["The cut breaks 8.1 Y–Se (2.82 to 3.04 Å) and 4.1 La–Se (3.18 Å) bonds per nm², for the two new faces together.", "The slab's two sides differ, so its energy and stress are their means, and any pair of numbers is in the order of the terminations.", "The slab is bare and stoichiometric. A learned potential (PET-OMat) chose its cut and starting positions, from which r²SCAN+rVV10 relaxed it, with its middle held. A reconstruction may have been missed."], "caution": "The crystal's structure or ground state is in some doubt; see the notes after the results.", "structure": {"cell": {"a": 11.585, "b": 4.147, "c": 11.878, "beta": 109.15}, "sites": [["La", "2e", 0.0496, 0.25, 0.196], ["Y", "2e", 0.1597, 0.25, 0.5868], ["Y", "2e", 0.4422, 0.25, 0.3339], ["Y", "2e", 0.6799, 0.25, 1], ["Se", "2e", 0.1195, 0.25, 0.9646], ["Se", "2e", 0.3917, 0.25, 0.5567], ["Se", "2e", 0.4813, 0.25, 0.1141], ["Se", "2e", 0.7342, 0.25, 0.7712], ["Se", "2e", 0.8024, 0.25, 0.2501], ["Se", "2e", 0.9163, 0.25, 0.5931]], "relaxed_in": "r²SCAN+rVV10", "starting_structure": "a calculated one from the Alexandria database", "slab": {"atoms": 40, "thickness_A": 21.9, "surface_cell": {"a": 4.15, "b": 11.88, "gamma": 90.0}}}, "values": {"mean_surface_energy_J_per_m2": 0.83, "ionisation_energy_eV": [5.11, 5.14], "electron_affinity_eV": [4.06, 4.09], "ionisation_energy_hse06_eV": [5.34, 5.36], "electron_affinity_hse06_eV": [3.93, 3.95], "mean_tensile_surface_stress_averaged_over_directions_N_per_m": 0.2, "outer_atoms_move_out_from_slab_middle_A": [{"Se": 0.04}, {"Se": 0.19}]}, "ground_state": {"method": "r²SCAN+rVV10", "program": "dft", "energy_above_hull_meV_per_atom": 0, "magnetic_order": "none"}, "notes_on_the_results": {"notes": ["The remaining notes are on the crystal's structure and ground state.", "At its size, the gap in r²SCAN+rVV10 is typically 20 to 40% too narrow, by our tests, and can be under half the real one."]}, "run_times": {"this_property": ["The learned potential PET-OMat, first guess at the structure, which DFT may not use (20 atoms): 10 s on 4 vCPUs (Intel Xeon).", "The learned potential PET-OMat, screening and relaxations of candidate slabs, 3 runs (at most 128 atoms): from 32 s (1 face) to 5.1 min (13 faces) on 16 vCPUs, summing to 6.2 min.", "r²SCAN+rVV10 relaxation in a fixed cell, 8 runs (cell with vacuum): from 22 s (40 atoms, 8 k-points, 5 steps) to 1.9 min (40 atoms, 8 k-points, 6 steps) on 16 vCPUs, summing to 8.1 min.", "r²SCAN+rVV10 single point, 9 runs: from 9 s (20 atoms, 35 k-points) to 2.6 min (100 atoms, 7 k-points, cell with vacuum) on 16 vCPUs (Intel Xeon), summing to 6.8 min.", "r²SCAN+rVV10 single point, 8 runs (20 atoms): from 26 s (6 k-points, cell with vacuum) to 71 s (10 k-points, cell with vacuum) on 4 vCPUs (Intel Xeon), summing to 5.3 min.", "r²SCAN+rVV10 single point with band energies, 5 runs: from 12 s (20 atoms, 36 k-points, bands at 1 k-point) to 5.8 min (100 atoms, 7 k-points, bands at 15 k-points, cell with vacuum) on 16 vCPUs (Intel Xeon), summing to 10 min.", "r²SCAN+rVV10 single point with band energies (20 atoms, 18 k-points, bands at 1 k-point): 22 s on 4 vCPUs (Intel Xeon).", "HSE06 single point (20 atoms, 36 k-points): 64 s on 32 vCPUs (Intel Xeon).", "HSE06 single point, 4 runs (cell with vacuum): from 49 s (20 atoms, 6 k-points) to 6.2 min (60 atoms, 4 k-points) on 16 vCPUs (Intel Xeon), summing to 10 min.", "Together these used 12 vCPU-hours.", "These runs were for 4 cuts of its faces together."]}}